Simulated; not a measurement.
{"formula": "Hf8C4ON3", "space_group": "R-3m", "property": "plasma frequency and Fermi velocity", "method": {"name": "r²SCAN", "program": "The DFT code and BoltzTraP2 26.3.1", "known_error": "In our tests on 28 metals, its plasma frequencies missed the measured ones by 13% in the median and were mostly too high, most of all in the magnets Fe and FeSn, at 1.7 and 2.6 times the measured."}, "notes": ["The sums over the Fermi surface are at 300 K, without spin–orbit coupling. The plasma frequency is Drude's, unscreened. All electrons are taken to have one mean free path λ, which isn't calculated. Correlations that make electrons heavier are left out."], "caution": "Some of these results are doubtful; see the notes after them.", "values": {"plasma_frequency_eV": 5.3, "rms_fermi_velocity_1e5_m_per_s": 7.59, "resistivity_times_mean_free_path_1e-16_ohm_m2": 14.1, "lowest_plasma_frequency_eV": 4.75, "highest_plasma_frequency_eV": 5.55, "resistivity_times_mean_free_path_along_best_axis_1e-16_ohm_m2": 12.8, "resistivity_times_mean_free_path_along_worst_axis_1e-16_ohm_m2": 17.6}, "structure": {"cell": {"a": 6.484, "c": 15.927}, "sites": [["Hf", "6c", 0, 0, 0.2515], ["Hf", "18h", 0.1633, 0.8367, 0.08], ["C", "3a", 0, 0, 0], ["C", "9e", 0.5, 0, 0], ["O", "3b", 0, 0, 0.5], ["N", "9d", 0.5, 0, 0.5]], "relaxed_in": "r²SCAN", "starting_structure": "a calculated one from the Alexandria database"}, "ground_state": {"method": "r²SCAN", "program": "dft", "energy_above_hull_meV_per_atom": 32, "magnetic_order": "none"}, "notes_on_the_results": {"notes": ["The plasma frequency is 5.55 eV in the ab plane and 4.75 along c, with a root mean square of 5.30. On their own k-mesh, these sums have 0.23 states per eV and atom at the Fermi level.", "The resistivity times λ is 12.8 × 10⁻¹⁶ Ω m² in the ab plane and 17.6 along c, with a harmonic mean of 14.1.", "A check of the slopes at some points suggests that the interpolation makes the plasma frequency about 4% too low."]}, "run_times": {"this_property": ["r²SCAN single point with band energies, 27 runs (16 atoms, 6×6×6 k-mesh): from 9 s (bands at 116 k-points) to 2.1 min (bands at 1,479 k-points) on 16 vCPUs, summing to 23 min.", "BoltzTraP2, band interpolation and Boltzmann transport, 5 runs (16 atoms, 6 bands): from 6 s (44 irreducible k-points) to 27 s (2,045 irreducible k-points) on 4 vCPUs (AMD EPYC), summing to 57 s.", "BoltzTraP2, band interpolation and Boltzmann transport, 2 runs (16 atoms, 6 bands): 2.1 min (5,761 irreducible k-points) and 22 min (16,269 irreducible k-points) on 32 vCPUs.", "Together these used 19 vCPU-hours."]}}